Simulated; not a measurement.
{"formula": "AgAlO2", "space_group": "R-3m", "property": "point defect", "of": {"defect": "Al vacancy"}, "method": {"name": "HSE06 supercell at one k-point, with the atoms held where r²SCAN left them after a search in PBEsol, and corrected for its size", "program": "VASP 6.6.1, with our DFT code for the band gap and the permittivities, and pydefect 0.10.1 for the correction", "known_error": "This sort of defect wasn't checked systematically, but donors' levels deeper than 0.1 eV were 0.3 eV from measured ones on average, and anion vacancies' 0.5 eV; it binds localised holes less deeply than our study in r²SCAN, by up to 2 eV in the widest gaps."}, "notes": ["Charges from +1 to −3 were calculated, in a supercell of 72 atoms whose images lie 9.5 Å apart. There, at one mean-value k-point, away from Γ, VASP relaxed 24 defect structures with PBEsol, and then, with r²SCAN, the best at each charge that the defect held. A relaxation stops, often at its first step in the second functional, once it is predicted to gain under 4 meV more in the first or 8 meV in the second, and that gain is counted. One that runs out of steps may have up to 50 meV left. The size correction (after Kumagai and Oba) uses a static permittivity of 8.1 to 11.0 by axis.", "At a charge of −1 or above, the vacancy's holes can bond the anions around it in many ways. So further starting structures brought those anions together, or moved one towards the empty site. The most promising new structures, if any, were also relaxed in r²SCAN, and count where it finds them clearly lower. A still lower one isn't ruled out.", "Only the nearest neighbours are listed, so longer bonds may be left out.", "The remaining notes are on the crystal's structure and ground state.", "r²SCAN puts Cu's and Ag's filled d levels too high, so such a compound's gap is typically 0.8 to 1.5 eV too narrow, and can close."], "caution": "Some of these results are doubtful; see the notes after them.", "structure": {"cell": {"a": 2.88, "c": 18.39}, "sites": [["Ag", "3a", 0, 0, 0], ["Al", "3b", 0, 0, 0.5], ["O", "6c", 0, 0, 0.1148]], "relaxed_in": "r²SCAN", "starting_structure": "a calculated one from the Materials Cloud three-dimensional crystals database, as copied in the data set Massive Atomic Diversity"}, "values": {"host_band_gap_eV": 2.8, "stable_charges": null, "transition_levels": [{"charges": "+1/-2", "above_valence_band_eV": null, "below_conduction_band_eV": null}, {"charges": "-2/-3", "above_valence_band_eV": 1.19, "below_conduction_band_eV": 1.62}]}, "ground_state": {"method": "r²SCAN", "program": "our DFT code", "energy_above_hull_meV_per_atom": 0, "magnetic_order": "none"}, "notes_on_the_results": {"notes": ["VASP then ran HSE06 on four of the defect's structures and on the perfect cell, with the atoms held. Those are the states that were stable in r²SCAN or might become so, and the hybrid hasn't tested any other charge. The valence-band top is the perfect cell's highest level, moved by r²SCAN's step from its k-point to the true top, and the gap of 2.8 eV is HSE06's by our DFT code.", "As the Fermi level rises through the gap, the defect's charge seems to go from +1 to −2, then −3. (+1/−2) isn't settled: at a charge of 0, a further hole may well be held like the one before it, but this method can't show by how much. The charge of +1 may not be stable at all, since the state at a charge of −1 may lie lower. (−2/−3) lies 1.19 eV above the valence-band top and 1.62 eV below the conduction-band bottom.", "Counting from the valence-band top, the study from r²SCAN's energies, in the same gap, has (+1/−1) not settled; (−1/−2) not settled; (−2/−3) at 1.38 eV. That study's energy at a charge of −2 isn't plain r²SCAN's, whose self-interaction tends to spread a carrier. The trapped hole's energy is taken from its orbital, as calculated in the same structure without that carrier. Not all of that study's levels are settled.", "At a charge of −3, its 6 nearest O (at first 1.92 Å away) move about 0.25 Å outwards. At a charge of −2, with one unpaired electron and 46% of the atoms' spin on one O, its 6 nearest O (at first 1.92 Å away) move about 0.2 Å outwards. At a charge of +1, one O atom nearby moves 1.8 Å, into the empty site, and then has 2 O at 1.50 Å.", "At a charge of +1, HSE06 leaves a force of 1.3 eV/Å, net of any in the perfect cell, on an atom, so that state might gain up to some tenths of an eV by relaxing. With self-interaction taken out, the study in r²SCAN traps a hole 1.38 eV from the valence-band top, at a charge of −2. Methods can differ by half an eV or more on such a carrier, even on one structure.", "These further numbers aren't settled. By HSE06's own states, at +1, −2 and −3, (+1/−2) lies 0.37 eV above the valence-band top.", "HSE06 often makes so wide a gap too narrow, by a few tenths of an eV or, in the widest, by over 2 eV, so levels may lie further from one edge or both than is given, and one just inside the true gap may be missed."]}, "run_times": {"this_property": ["Our DFT code, r²SCAN single point (4 atoms, 256 k-points): 3 s on 4 vCPUs (AMD EPYC).", "Our DFT code, HSE06 single point with band energies (4 atoms, 256 k-points, bands at 2 k-points): 15 s on 16 vCPUs (AMD EPYC).", "Our DFT code, r²SCAN single point with band energies (4 atoms, 400 k-points, bands at 4 k-points): 5 s on 4 vCPUs (AMD EPYC).", "Our DFT code, r²SCAN DFPT Γ-point phonons, permittivity and Born charges with their ground state (4 atoms, 256 k-points, further k-points of its own for the field's response): 12 s on 4 vCPUs (AMD EPYC).", "pydefect, finite-size charge corrections, 38 runs: 2 to 4 s each on 4 vCPUs, summing to 1.7 min.", "Its runs, timed or not, include those on the perfect crystal, and the semilocal search for the defect's structures."]}}